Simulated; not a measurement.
{"formula": "KAgSO4", "space_group": "P6_3", "property": "effective masses", "method": {"name": "r²SCAN without spin–orbit coupling or phonons, as the bare bands' conductivity masses, averaged over each edge's carriers at 300 K", "program": "The DFT code and BoltzTraP2 26.3.1", "known_error": "We have no test on bands as narrow as its holes', whose masses depend strongly on the functional, and whose real carriers often hop as small polarons, while in our tests the electrons' masses of 12 semiconductors were 8% off HSE06's."}, "notes": ["A carrier's mass is the harmonic mean over directions.", "The distance to the next band is the least at one k-point, among the states within 0.1 eV of the edge.", "Values are capped at 50 mₑ. A heavier mass is only rough, and the interpolation's noise can make it far too light.", "The remaining notes are on the crystal's structure and ground state.", "r²SCAN puts Cu's and Ag's filled d levels too high, so such a compound's gap is typically 0.8 to 1.5 eV too narrow, and can close."], "structure": {"cell": {"a": 5.429, "c": 8.871}, "sites": [["K", "2a", 0, 0, 0], ["Ag", "2b", "1/3", "2/3", 0.2646], ["S", "2b", "1/3", "2/3", 0.7022], ["O", "2b", "1/3", "2/3", 0.5361], ["O", "6c", 0.115, 0.7338, 0.7586]], "relaxed_in": "r²SCAN", "starting_structure": "a calculated one from the Open Quantum Materials Database"}, "values": {"electron_mass_mₑ": 0.61, "electron_masses_by_direction_mₑ": {"in the ab plane": 0.56, "along c": 0.75}, "electron_density_of_states_mass_mₑ": 0.6, "effective_density_of_conduction_states_at_300_K_per_cm3": 1.2e+19, "conduction_bottom_at": "Γ", "distance_to_the_next_conduction_band_eV": 0.92, "hole_mass_mₑ": 3.0, "hole_masses_by_direction_mₑ": {"in the ab plane": 2.0, "along c": "over 50"}, "hole_density_of_states_mass_mₑ": 13, "effective_density_of_valence_states_at_300_K_per_cm3": 1.2e+21, "valence_top_at": "M", "distance_to_the_next_valence_band_eV": 0.0}, "ground_state": {"method": "r²SCAN", "program": "dft", "energy_above_hull_meV_per_atom": 29, "magnetic_order": "none"}, "notes_on_the_results": {"notes": ["Holes, whose edge lies at M: 2.01 mₑ in the ab plane and 1700 along c, with a harmonic mean of 3.01. Their density-of-states mass, with all bands and valleys, is 13.2 mₑ. At the edge's own wavevector, the next band lies 0.01 eV lower. Among the states within 0.1 eV of the edge, that vertical distance falls to zero."]}, "run_times": {"this_property": ["r²SCAN single point with band energies, 2 runs (14 atoms, 75 k-points): 27 s (bands at 36 k-points) and 34 s (bands at 48 k-points) on 4 vCPUs (Intel Xeon).", "r²SCAN single point with band energies, 3 runs (14 atoms, 75 k-points): from 17 s to 29 s (both of those: bands at 320 k-points) on 16 vCPUs (Intel Xeon), summing to 70 s.", "BoltzTraP2, band interpolation and Boltzmann transport (14 atoms, 3 bands, 240 irreducible k-points): 3 s on 4 vCPUs (Intel Xeon).", "Together these used 23 vCPU-minutes."]}}